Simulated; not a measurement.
{"formula": "ZrAuZn", "space_group": "P-6m2", "property": "relaxed structure and formation energy", "method": {"name": "r²SCAN", "program": "our DFT code", "known_error": "On alloys and other crystals with few anions or none in our tests, it missed measured formation enthalpies by 0.05 eV per atom and volumes by 1.5% on average. Its competing phases and elements may have used one too. Put on one zero, their energies agreed within 0.13 meV per atom in nine of ten, but about one magnetic run in fifty ended in another state."}, "notes": ["A learned potential took the relaxation's first steps, and DFT finished it. No distortion of lower symmetry was looked for, except any that an order of spins or orbitals brings, so the crystal may be unstable against one.", "The values with spin–orbit coupling rest on a further run, with no atom moved. All the others leave it out. In our tests on six compounds, our DFT code and VASP differed by 0.01 eV per atom on average in the coupling's effect on the formation energy.", "The hull is built from a list of measured and predicted phases of these elements, in the same method. Most of those were relaxed by a learned potential and then loosely by DFT, which in a few left the potential's cell as it was.", "In our tests the cohesive energies of 22 transition metals missed by 0.4 eV per atom on average, and a compound carries its elements' errors in proportion.", "The states at the Fermi level are averaged over about 0.1 eV.", "The formation energy is relative to ω-Zr (lower in r²SCAN than its usual form), fcc Au and hcp Zn."], "structure": {"cell": {"a": 4.522, "c": 2.994}, "sites": [["Zr", "1a", 0, 0, 0], ["Au", "1d", "1/3", "2/3", 0.5], ["Zn", "1f", "2/3", "1/3", 0.5]], "relaxed_in": "r²SCAN", "before_relaxation": {"source": "a calculated one, made by putting other elements into a structure from the Materials Project or the Crystallography Open Database and relaxing it with the learned potential PET-OMat", "space_group": "P-6m2", "cell": {"a": 4.576, "c": 2.979}, "sites": [["Zr", "1a", 0, 0, 0], ["Au", "1d", "1/3", "2/3", 0.5], ["Zn", "1f", "2/3", "1/3", 0.5]]}}, "values": {"formation_energy_eV_per_atom": -0.503, "energy_above_hull_meV_per_atom": 34, "cohesive_energy_eV_per_atom": 4.03, "band_gap_eV": 0.0, "states_at_fermi_level_per_eV_per_atom": 0.53, "unenhanced_sommerfeld_coefficient_mJ_per_K2_per_mol_of_atoms": 1.26, "density_g_per_cm3": 11.07, "volume_Å3_per_atom": 17.67, "magnetic_order": "none", "formation_energy_with_spin_orbit_eV_per_atom": -0.533, "band_gap_with_spin_orbit_eV": 0.0, "states_at_fermi_level_with_spin_orbit_per_eV_per_atom": 0.52, "dimensions_of_bonding": 3, "is_polar": false, "nearest_neighbours_Å": {"Au–Zn": 2.61, "Zr–Zr": 2.99}, "neighbours": {"Zr": "2 Zr at 2.99 Å, 6 Zn at 3.01 Å and 6 Au at 3.01 Å", "Au": "3 Zn at 2.61 Å, 2 Au at 2.99 Å and 6 Zr at 3.01 Å", "Zn": "3 Au at 2.61 Å, 2 Zn at 2.99 Å and 6 Zr at 3.01 Å"}, "lowest_mixture_of_other_formulas": [{"formula": "Zr3Au4Zn2", "space_group": "C2/m", "share_of_atoms": 0.75, "formation_energy_eV_per_atom": -0.575, "structure_is_from": "Alexandria"}, {"formula": "ZrZn2", "space_group": "Fd-3m", "share_of_atoms": 0.25, "formation_energy_eV_per_atom": -0.374, "structure_is_from": "the Materials Project"}], "energy_above_that_mixture_meV_per_atom": 22}, "notes_on_the_results": {"notes": ["The crystal lies 34 meV per atom above another structure of this formula, one from Alexandria in space group P6_3/mmc. That structure has a formation energy of −0.536 eV per atom and 17.5 Å³ per atom, and is listed with 6 atoms in its primitive cell. On its own mesh of k-points, that structure's gap is zero in r²SCAN.", "No lower state came from starting with parallel or opposed spins."]}, "run_times": {"relaxation_and_ground_state": ["The learned potential PET-MAD, first guess at the structure, which DFT may not use (3 atoms): 11 s on 4 vCPUs (Intel Xeon).", "Our DFT code, r²SCAN single point, 8 runs: from 5 s (3 atoms, 200 k-points, spin-polarised) to 18 s (6 atoms, 384 k-points, spin-polarised, light settings) on 4 vCPUs, summing to 74 s.", "Our DFT code, r²SCAN relaxation (3 atoms, 972 k-points, 6 steps): 8 s on 4 vCPUs (Intel Xeon 6975P-C).", "Our DFT code, r²SCAN relaxation (3 atoms, 4,950 k-points, 5 steps): 4 s on one H100 GPU.", "Our DFT code, r²SCAN single point with band energies (3 atoms, 1,053 k-points, bands at 336 k-points): 7 s on 4 vCPUs (Intel Xeon 6975P-C).", "Our DFT code, r²SCAN single point with density of states (3 atoms, 3,211 k-points): 10 s on 4 vCPUs (AMD EPYC 9R45).", "Our DFT code, r²SCAN+SOC single point with density of states (3 atoms, 3,211 k-points): 80 s on 4 vCPUs (Intel Xeon Platinum 8259CL).", "Together these used 13 vCPU-minutes and 4 s of an H100."]}}